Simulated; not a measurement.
{"conductor": "Ir (fcc)", "boundary": "Σ5 (210)[001] symmetric tilt boundary", "disorientation_deg": 36.9, "guest": "Al", "series": ["The resistance that guests add to the Σ5 (210)[001] symmetric tilt boundary of Ir (fcc)", "The resistance that Al adds to conductors' grain boundaries"], "method": "Landauer transmission at zero bias between two semi-infinite perfect crystals, from plane-wave PAW DFT in our DFT code, in r²SCAN, PBEsol, LAK (the meta-GGA of Lebeda, Aschebrock and Kümmel) and PBEsol+SOC (with spin–orbit coupling), all on one structure. The junction's potential comes from a slab of 55 atoms, with about 15 Å or more of each crystal, k-points that span 38 Å or more, a Gaussian smearing of 0.1 eV and no search for lower electronic states. Each crystal's potential comes from a bulk run of its own. The plane waves fade out smoothly around 570 eV in r²SCAN, 330 eV in PBEsol, 570 eV in LAK and 330 eV in PBEsol+SOC. The conductance per area, G, is averaged over the electrons' energies at 300 K, with the atoms at rest, and is summed over 971 inequivalent k-points in r²SCAN, which the program refined. With G₁ and G₂ the perfect crystals' ballistic conductances, the specific resistance is 1/G − (1/G₁ + 1/G₂)/2, a formula that takes the arriving electrons' directions to be randomised. 1 fΩ m² is 10⁻¹⁵ Ω m². Those sizes and methods are of the cell with 6.05 guests per nm². The clean boundary has the same cutoffs, in its own repeat.", "structure_found_by": "The clean boundary is flat, ordered and at 0 K. 5,099 trials on interatomic potentials, ranked by the learned potential PET-MAD, proposed its forms. r²SCAN relaxed the best in a periodic bicrystal, whose boundaries are about 13 Å apart, and this is the lowest that ended soundly, or the simplest that ties with it. It was then set between two perfect crystals at r²SCAN's lattice, which were held at the offset of that bicrystal's grains, and r²SCAN relaxed the 18 Å between them again, in a slab with about 7 Å or more of each. At 1.21 guests per nm², a learned potential proposed the guest's sites, r²SCAN relaxed 7 of them, and the lowest sound one was taken. Each denser cell starts from that site in a smaller repeat, with no new search, so it needn't be the lowest form at its coverage, and whether it would form wasn't calculated. Every cell was relaxed as a bicrystal with guests at one of its two boundaries, whose grains could part and slide, and then between perfect crystals as the clean one was. The guests are an ordered array, and not a random one. The dilute guest had no moment over 0.1 μB, so no cell has spin.", "tests": "On 15 ordered grain boundaries in 11 conductors, 25 Å of each crystal in the slab changed the resistance by at most 0.5%. Relaxing a region about 10 Å thicker around each of those boundaries changed its resistance by at most 2%. As a second code, SIESTA with TBtrans repeated 200 of our smaller ordered boundaries in PBEsol, on the same structures and by the same formula. Of those, 95 had a guest, and 183 were drawn at random. It gave no result on 2 more. Our DFT code's whole resistance differed from SIESTA's by a median 1.3%, and by at most 20%. In seven null tests, in which the guest was the host's own atom in a shaken supercell, the resistance came within 1.5% of the clean boundary's, and our margin for a real change is twice that. Without the refined run, what the guests add in the main method moved by a median 0.2% of the clean boundary's resistance, and by at most 3%, in 51 cells of 19 cases. A null test at copper's coherent twin was then 3.6% off, so without that run the margin is 7% at a boundary that reflects under a tenth.", "lab_check": "We found no usable measurement of what a known amount of an impurity adds to a boundary's resistance. On elemental metals' clean boundaries this method missed its lab check, as in earlier studies, since real polycrystals resisted up to several times as much.", "the_dilute_site": {"about": "In r²SCAN, PBEsol and RPBE, on r²SCAN's structures, scaled to each method's lattice, at a fixed length and at 0 K. A negative energy favours the boundary over the guest's lowest site in the bulk. In 20 tests, twice the area moved such an energy by about 0.04 eV on average (3 to 6% of the mean size), and by 0.2 eV at most. The lab check above isn't of these energies.", "sort": "in place of Ir", "distance_from_the_boundary's_plane_A": 1.27, "segregation_energy_eV": {"r²SCAN": -0.41, "PBEsol": -0.46, "RPBE": -0.39}}, "by_coverage": [{"guests_per_nm2": 1.21, "guests'_spacing_along_their_rows_and_between_those_A": [8.6, 9.6], "doubts": ["Some of these results are doubtful; see the notes after them."], "results": {"r²SCAN": {"specific_resistance_fOhm_m2": 0.572, "conductance_per_fOhm_m2": 0.9441, "perfect_crystal's_ballistic_conductance_per_fOhm_m2": 2.05, "percent_of_channels_reflected": 54.0, "program's_estimate_of_the_k_sum's_error_in_the_conductance_percent": 0.9}, "PBEsol": {"specific_resistance_fOhm_m2": 0.559, "conductance_per_fOhm_m2": 0.9584, "perfect_crystal's_ballistic_conductance_per_fOhm_m2": 2.07, "percent_of_channels_reflected": 53.6, "program's_estimate_of_the_k_sum's_error_in_the_conductance_percent": 0.7}, "LAK": {"specific_resistance_fOhm_m2": 0.607, "conductance_per_fOhm_m2": 0.9075, "perfect_crystal's_ballistic_conductance_per_fOhm_m2": 2.02, "percent_of_channels_reflected": 55.1, "program's_estimate_of_the_k_sum's_error_in_the_conductance_percent": 0.9}, "PBEsol+SOC": {"specific_resistance_fOhm_m2": 0.602, "conductance_per_fOhm_m2": 0.8983, "perfect_crystal's_ballistic_conductance_per_fOhm_m2": 1.95, "percent_of_channels_reflected": 54.0, "program's_estimate_of_the_k_sum's_error_in_the_conductance_percent": 0.9}}, "clean_boundary's_specific_resistance_fOhm_m2": {"r²SCAN": 0.456, "PBEsol": 0.448, "LAK": 0.485, "PBEsol+SOC": 0.496}, "added_resistance_fOhm_m2": {"r²SCAN": 0.116, "PBEsol": 0.111, "LAK": 0.122, "PBEsol+SOC": 0.105}, "added_as_percent_of_the_clean": {"r²SCAN": 26, "PBEsol": 25, "LAK": 25, "PBEsol+SOC": 21}, "agreement": "All 4 methods with a value have it raise the resistance, by 21% to 26%.", "in_r²SCAN": {"guest's_neighbours_within_1.25_times_its_shortest_bonds_A": {"Ir": [2.39, 2.56, 2.57, 2.57, 2.68, 2.68, 2.7, 2.71, 2.97, 2.97]}, "widening_over_the_clean_boundary_A": -0.03, "grains'_slide_from_the_start_A": 0.08, "largest_change_in_a_distance_under_3.5_A_from_the_start_A": 0.04, "guest's_Bader_charge_e": 2.26}, "notes_on_the_results": {"doubts": ["In r²SCAN and PBEsol and LAK and PBEsol+SOC this cell or the clean one lacks the second, refined self-consistent run, so their difference is less sure."]}}, {"guests_per_nm2": 3.03, "guests'_spacing_along_their_rows_and_between_those_A": [4.7, 7.0], "doubts": ["Some of these results are doubtful; see the notes after them."], "results": {"r²SCAN": {"specific_resistance_fOhm_m2": 0.788, "conductance_per_fOhm_m2": 0.7836, "perfect_crystal's_ballistic_conductance_per_fOhm_m2": 2.05, "percent_of_channels_reflected": 61.7, "program's_estimate_of_the_k_sum's_error_in_the_conductance_percent": 0.8}, "PBEsol": {"specific_resistance_fOhm_m2": 0.764, "conductance_per_fOhm_m2": 0.801, "perfect_crystal's_ballistic_conductance_per_fOhm_m2": 2.06, "percent_of_channels_reflected": 61.2, "program's_estimate_of_the_k_sum's_error_in_the_conductance_percent": 0.8}, "LAK": {"specific_resistance_fOhm_m2": 0.837, "conductance_per_fOhm_m2": 0.7502, "perfect_crystal's_ballistic_conductance_per_fOhm_m2": 2.02, "percent_of_channels_reflected": 62.8, "program's_estimate_of_the_k_sum's_error_in_the_conductance_percent": 0.8}, "PBEsol+SOC": {"specific_resistance_fOhm_m2": 0.788, "conductance_per_fOhm_m2": 0.7698, "perfect_crystal's_ballistic_conductance_per_fOhm_m2": 1.96, "percent_of_channels_reflected": 60.7, "program's_estimate_of_the_k_sum's_error_in_the_conductance_percent": 0.8}}, "clean_boundary's_specific_resistance_fOhm_m2": {"r²SCAN": 0.456, "PBEsol": 0.448, "LAK": 0.485, "PBEsol+SOC": 0.496}, "added_resistance_fOhm_m2": {"r²SCAN": 0.332, "PBEsol": 0.316, "LAK": 0.353, "PBEsol+SOC": 0.292}, "added_as_percent_of_the_clean": {"r²SCAN": 73, "PBEsol": 71, "LAK": 73, "PBEsol+SOC": 59}, "agreement": "All 4 methods with a value have it raise the resistance, by 59% to 73%.", "in_r²SCAN": {"guest's_neighbours_within_1.25_times_its_shortest_bonds_A": {"Ir": [2.38, 2.55, 2.57, 2.59, 2.67, 2.67, 2.67, 2.68, 2.99, 3.03]}, "widening_over_the_clean_boundary_A": -0.08, "grains'_slide_from_the_start_A": 0.16, "largest_change_in_a_distance_under_3.5_A_from_the_start_A": 0.16, "guest's_Bader_charge_e": 2.26}, "notes_on_the_results": {"doubts": ["In r²SCAN and PBEsol and LAK and PBEsol+SOC this cell or the clean one lacks the second, refined self-consistent run, so their difference is less sure."]}}, {"guests_per_nm2": 6.05, "guests'_spacing_along_their_rows_and_between_those_A": [3.8, 4.3], "doubts": ["Some of these results are doubtful; see the notes after them."], "results": {"r²SCAN": {"specific_resistance_fOhm_m2": 1.08, "conductance_per_fOhm_m2": 0.638, "perfect_crystal's_ballistic_conductance_per_fOhm_m2": 2.05, "percent_of_channels_reflected": 68.9, "program's_estimate_of_the_k_sum's_error_in_the_conductance_percent": 0.8}, "PBEsol": {"specific_resistance_fOhm_m2": 1.04, "conductance_per_fOhm_m2": 0.6576, "perfect_crystal's_ballistic_conductance_per_fOhm_m2": 2.06, "percent_of_channels_reflected": 68.1, "program's_estimate_of_the_k_sum's_error_in_the_conductance_percent": 0.8}, "LAK": {"specific_resistance_fOhm_m2": 1.15, "conductance_per_fOhm_m2": 0.6084, "perfect_crystal's_ballistic_conductance_per_fOhm_m2": 2.02, "percent_of_channels_reflected": 69.9, "program's_estimate_of_the_k_sum's_error_in_the_conductance_percent": 0.8}, "PBEsol+SOC": {"specific_resistance_fOhm_m2": 1.02, "conductance_per_fOhm_m2": 0.6541, "perfect_crystal's_ballistic_conductance_per_fOhm_m2": 1.96, "percent_of_channels_reflected": 66.6, "program's_estimate_of_the_k_sum's_error_in_the_conductance_percent": 0.8}}, "clean_boundary's_specific_resistance_fOhm_m2": {"r²SCAN": 0.456, "PBEsol": 0.448, "LAK": 0.485, "PBEsol+SOC": 0.496}, "added_resistance_fOhm_m2": {"r²SCAN": 0.624, "PBEsol": 0.588, "LAK": 0.664, "PBEsol+SOC": 0.522}, "added_as_percent_of_the_clean": {"r²SCAN": 137, "PBEsol": 131, "LAK": 137, "PBEsol+SOC": 105}, "agreement": "All 4 methods with a value have it raise the resistance, by 105% to 137%.", "in_r²SCAN": {"guest's_neighbours_within_1.25_times_its_shortest_bonds_A": {"Ir": [2.37, 2.51, 2.56, 2.56, 2.6, 2.64, 2.68, 2.68]}, "widening_over_the_clean_boundary_A": -0.17, "grains'_slide_from_the_start_A": 0.31, "largest_change_in_a_distance_under_3.5_A_from_the_start_A": 0.17, "guest's_Bader_charge_e": 2.26}, "notes_on_the_results": {"doubts": ["In r²SCAN and PBEsol and LAK and PBEsol+SOC this cell or the clean one lacks the second, refined self-consistent run, so their difference is less sure.", "In the transmission's longer slab r²SCAN leaves a force of 0.11 eV/Å on a relaxed atom."]}}], "the_boundary": {"about": "In r²SCAN, for the clean boundary in the periodic bicrystal. A bond joins atoms within 3.28 Å. An atom is disturbed if its neighbours lie, as a root mean square, over a tenth of the shortest bond from their places in either grain.", "lattice_constants_A": [3.845, 3.845, 3.845], "energy_J_m2": 1.634, "excess_volume_A3_per_A2": 0.4, "repeat's_area_A2": 16.5, "the_boundary's_plane_is": "a mirror", "disturbed_atoms_per_nm2": 30.3, "net_bonds_missing_per_nm2": 18.2, "shortest_distances_A": {"bicrystal": {"Ir–Ir": 2.41}, "bulk": {"Ir–Ir": 2.72}}}, "structure_at_6.05_guests_per_nm2": {"guest's_place_among_the_atoms_between_counted_from_0": 9, "repeat_in_the_plane_A": [[3.845, 0.0, 0.0], [1.9225, 4.2988, 0.0]], "lower_crystal": {"fills_the_heights_below_A": 4.04, "vectors_A": [[-3.845, 0.0, 0.0], [-1.9225, -4.2988, 0.0], [-1.9225, -1.7195, 0.8598]], "atoms_A": [["Ir", 3.845, 1.406, 7.049]]}, "atoms_between_A": [["Ir", 3.845, 2.274, 4.475], ["Ir", 1.922, 0.551, 5.336], ["Ir", 1.922, 3.13, 6.186], ["Ir", 3.845, 1.424, 7.045], ["Ir", 3.845, 3.984, 7.908], ["Ir", 1.922, 2.256, 8.762], ["Ir", 3.845, 0.563, 9.616], ["Ir", 3.845, 3.102, 10.529], ["Ir", 1.922, 1.436, 11.311], ["Al", 1.922, 3.994, 11.969], ["Ir", 3.845, 1.966, 13.237], ["Ir", 1.922, 3.598, 14.307], ["Ir", 1.922, 1.081, 14.955], ["Ir", 3.845, 2.779, 15.873], ["Ir", 3.844, 0.228, 16.773], ["Ir", 1.922, 1.927, 17.586], ["Ir", 3.845, 3.648, 18.46], ["Ir", 3.845, 1.068, 19.338], ["Ir", 1.922, 2.781, 20.165], ["Ir", 1.922, 0.206, 21.036], ["Ir", 3.845, 1.933, 21.907]], "upper_crystal": {"fills_the_heights_above_A": 22.324, "vectors_A": [[3.845, 0.0, 0.0], [1.9225, 4.2988, 0.0], [1.9225, 1.7195, 0.8598]], "atoms_A": [["Ir", 1.922, 2.785, 20.175]]}}, "run_times": ["r²SCAN relaxation between two leads, in our DFT code, 2 runs (37 atoms): 56 to 98 s each on 16 vCPUs (AMD EPYC).", "r²SCAN relaxation of a bicrystal and its third vector, in our DFT code (150 atoms): 264 s on 32 vCPUs (AMD EPYC).", "r²SCAN relaxation of a bicrystal and its third vector, in our DFT code (150 atoms): 14 s on one H100.", "r²SCAN relaxation between two leads, in our DFT code, 2 runs (74 to 185 atoms): 134 to 1,969 s each on 32 vCPUs (AMD EPYC, Intel Xeon).", "r²SCAN transmission in our DFT code, in which at least one calculation stopped for want of memory (275 atoms): 532 s on 32 vCPUs (AMD EPYC).", "r²SCAN transmission in our DFT code, 2 runs (110 to 275 atoms): 1,360 to 4,345 s each on 32 vCPUs (AMD EPYC, Intel Xeon).", "PBEsol transmission in our DFT code, 2 runs (110 to 275 atoms): 793 to 2,909 s each on 32 vCPUs (AMD EPYC, Intel Xeon).", "LAK transmission in our DFT code, in which at least one calculation stopped for want of memory (275 atoms): 576 s on 32 vCPUs (AMD EPYC).", "LAK transmission in our DFT code, 2 runs (110 to 275 atoms): 1,384 to 6,989 s each on 32 vCPUs (Intel Xeon).", "PBEsol+SOC transmission in our DFT code, 2 runs (110 to 275 atoms): 382 to 1,514 s each on one H100.", "r²SCAN transmission in our DFT code, 2 runs (55 atoms): 413 to 720 s each on 16 vCPUs (AMD EPYC).", "PBEsol transmission in our DFT code, 2 runs (55 atoms): 478 to 506 s each on 16 vCPUs (AMD EPYC).", "LAK transmission in our DFT code, 2 runs (55 atoms): 448 to 1,270 s each on 16 vCPUs (AMD EPYC, Intel Xeon).", "PBEsol+SOC transmission in our DFT code, 2 runs (55 atoms): 3,460 to 4,988 s each on 32 vCPUs (Intel Xeon).", "r²SCAN relaxation of a bicrystal and its third vector, in our DFT code, 4 runs (30 to 60 atoms): 53 to 226 s each on 16 vCPUs (AMD EPYC, Intel Xeon)."]}